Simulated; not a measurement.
{"material": "ZrGa on AlGaN₂(000-1)", "family": "contacts to nitride semiconductors", "design": {"semiconductor": "AlGaN2", "face": "(000-1)", "contact": "ZrGa"}, "name": "ZrGa on AlGaN₂(000-1)", "semiconductor": "AlGaN2", "semiconductor_face": "(000-1)", "contact": "ZrGa", "contact_structure": "relaxed from COD 1522708", "contact_space_group": "I4_1/amd", "spin": "none, so any magnetic order is left out", "terminating_element": null, "segregated_element": null, "method": "Periodic cells of alternating semiconductor and contact, each with two interfaces and its own orientation of the contact, which takes the strain. The learned potential PET-MAD chose each cell's endings and arrangement. Our DFT code then relaxed all but the semiconductor's middle in r²SCAN (PAW, 480 eV). A barrier joins r²SCAN's Fermi level to the bulk's HSE06 band edges through the electrostatic potential in that middle, with spin–orbit coupling in the valence edge. It is the named face's, and the interface energy is the mean of that face's and the opposite one's. The interface energy is against the bulk semiconductor and the strained contact, whose strain energy is the learned potential's, at the chemical potentials given, which are in the middle of any range that is left free, and against the pure element for any added atoms. That with no reservoir has each cell at the potentials that favour it least, of those that the two crystals allow with the difference between the two mixed elements held as given. A relaxation has settled once its forces are under 0.12 eV/Å and the next step promises under 0.03 eV, or once they are under 0.35 eV/Å and two steps have gained under 0.03 eV.", "check_against_measurements": {"summary": "This method failed its comparison with measurements on such contacts. Against published electron barriers of 13 contacts on GaN and AlN, it was 1.16 eV off (root mean square), though studies of n-type and p-type layers differ by more than that among themselves. Within one study, the difference between two contacts was 1.00 eV off, which is worse than the 0.42 eV of predicting none. AlGaN₂, BN, most compounds and interface energies are unchecked. That comparison came before the search was made to favour stoichiometric faces, and a rerun of most of its cases was still worse than predicting none. The calculated gaps of GaN and AlN are 3.15 and 5.61 eV, against a measured 3.43 (Liu et al., MRS Proceedings) and 6.02 (Physical Review B 82, 075208, 2010). So these values are this method's, and aren't known to be a real contact's.", "properties": {}}, "notes": ["with one cell, the barrier is that of the arrangement found, and another search could give a different one", "across this face the ordered alloy is a stack of pure planes, and each face is tried with only three of its four endings, so which parent compound's layer the contact meets, and a surplus of up to a plane, needn't be a preference", "on this polar face the barrier is rough, as the potential's slope in the semiconductor's middle is followed in a straight line to the face", "every interface is clean and at 0 K; the search lets the outer 3 to 4 Å of each crystal mix, which for a reactive metal can take up most or all of the contact, as that may be only 11 Å thick", "the search is short and can miss the lowest arrangement, and the barriers have no image lowering or band bending", "the k-mesh is shifted to leave out the zone's centre, so states at a band's very edge aren't sampled; a negative barrier means that the Fermi level lies in the band, and its size is rough", "VASP supplied the band edges' small steps from the k-mesh to the true extrema, and the spin–orbit shift", "the two mixed elements' chemical potentials differ as the energies of formation of AlN and GaN do, or as nearly as the contact allows", "in choosing the cells, any more or less N than a stoichiometric face has was priced at whichever end of the semiconductor's range of chemical potentials favours it least", "AlGaN₂ is an ordered crystal, which stands for the alloy with equal parts", "the search could add or remove outer atoms, so the element that meets the contact needn't be the one that usually ends this face"], "electron_barrier_eV": 2.05, "hole_barrier_eV": 2.14, "hse06_band_gap_eV": 4.18, "interface_energy_J_per_m2": 0.78, "interface_energy_with_no_reservoir_J_per_m2": 1.74, "values_are": "means over the cells", "cells_without_a_result": 0, "barrier_standard_error_eV": 0.27, "barrier_standard_error_is": "from the 0.27 eV by which such a contact's cells usually scatter", "chemical_potentials_against_the_elements_eV": {"Al": -2.6, "Ga": -0.65, "N": -0.65, "Zr": -0.82}, "cells": [{"contact_face": "(001)", "contact_strains_percent": [-0.5, -4.3], "area_angstrom2": 42.8, "formula": "Al19Ga44N44Zr27", "electron_barrier_eV": 2.05, "hole_barrier_eV": 2.14, "interface_energy_J_per_m2": 0.78, "rough_electron_barrier_at_the_opposite_face_eV": 1.23, "depth_of_the_deepest_atom_whose_bonding_differs_from_the_bulks_angstrom": 5.2, "k_mesh": [6, 4, 1], "largest_force_eV_per_angstrom": 0.129, "relaxation_settled": true, "thickest_mixed_layer_angstrom": 0.9, "contact_atoms": 51, "contact_atoms_over_3.6_angstrom_from_the_semiconductors": 36, "structure_from_the_learned_potential": {"lattice_angstrom": [[0.0, 5.448, 0.0], [-7.864, 2.724, 0.0], [-0.316, 1.635, 43.897]], "species": ["Ga", "Ga", "Ga", "Zr", "Zr", "Zr", "N", "N", "Zr", "N", "Zr", "Zr", "N", "Ga", "Ga", "N", "N", "N", "Ga", "N", "N", "Ga", "Ga", "Al", "Al", "Al", "Al", "Al", "N", "N", "N", "N", "N", "Ga", "Ga", "Ga", "Ga", "Ga", "N", "N", "N", "N", "N", "Al", "Al", "Al", "Al", "Al", "N", "N", "N", "N", "N", "Ga", "Ga", "Ga", "Ga", "Ga", "N", "N", "N", "N", "N", "Al", "Al", "Al", "Al", "Al", "N", "N", "N", "N", "N", "Ga", "Ga", "Ga", "Ga", "Ga", "N", "N", "N", "N", "N", "Al", "Al", "Al", "Al", "N", "N", "N", "N", "N", "Zr", "Zr", "Zr", "Ga", "Ga", "Ga", "Ga", "Ga", "Ga", "Zr", "Zr", "Zr", "Zr", "Zr", "Zr", "Ga", "Ga", "Ga", "Ga", "Ga", "Ga", "Zr", "Zr", "Zr", "Zr", "Zr", "Zr", "Ga", "Ga", "Ga", "Ga", "Ga", "Ga", "Zr", "Zr", "Zr", "Zr", "Zr", "Zr", "Ga", "Ga", "Ga"], "cartesian_positions_angstrom": [[-2.606, 3.148, -13.483], [-5.429, 5.906, -13.471], [-7.939, 3.213, -13.314], [-0.08, 3.223, -12.619], [-2.908, 5.825, -12.352], [-5.128, 3.217, -12.186], [-3.857, 4.51, -11.078], [-4.064, 1.748, -11.206], [-0.107, 0.333, -10.576], [-0.016, 3.614, -10.353], [-2.406, 2.975, -10.486], [-5.558, 5.764, -10.424], [-6.139, 3.699, -9.978], [-7.998, 6.259, -8.052], [-6.224, 3.598, -8.029], [-6.355, 5.433, -7.385], [0.005, 5.393, -7.368], [-1.729, 1.149, -9.701], [-1.58, 1.037, -7.815], [-3.122, 5.529, -7.176], [-4.682, 2.776, -7.232], [-3.112, 3.747, -7.978], [-4.677, 6.415, -7.909], [-6.302, 5.444, -5.437], [-4.724, 2.735, -5.365], [-3.158, 5.461, -5.33], [-1.575, 2.716, -5.291], [0.016, -0.007, -5.423], [-7.867, 6.359, -4.852], [-6.304, 3.641, -4.845], [-4.742, 6.356, -4.82], [-3.136, 3.634, -4.812], [-1.558, 0.9, -4.828], [-7.864, 6.356, -2.846], [-6.291, 3.632, -2.846], [-4.718, 6.356, -2.846], [-3.145, 3.632, -2.846], [-1.573, 0.908, -2.846], [-6.291, 5.448, -2.178], [-4.718, 2.724, -2.178], [-3.145, 5.448, -2.178], [-1.573, 2.724, -2.178], [0.0, 0.0, -2.178], [-6.291, 5.448, -0.286], [-4.718, 2.724, -0.286], [-3.145, 5.448, -0.286], [-1.573, 2.724, -0.286], [0.0, 0.0, -0.286], [-7.864, 6.356, 0.286], [-6.291, 3.632, 0.286], [-4.718, 6.356, 0.286], [-3.145, 3.632, 0.286], [-1.573, 0.908, 0.286], [-7.864, 6.356, 2.252], [-6.291, 3.632, 2.252], [-4.718, 6.356, 2.252], [-3.145, 3.632, 2.252], [-1.573, 0.908, 2.252], [-6.291, 5.448, 2.919], [-4.718, 2.724, 2.919], [-3.145, 5.448, 2.919], [-1.573, 2.724, 2.919], [0.0, 0.0, 2.919], [-6.29, 5.452, 4.801], [-4.714, 2.727, 4.811], [-3.139, 5.453, 4.811], [-1.57, 2.73, 4.811], [-0.003, 0.005, 4.801], [-7.858, 6.363, 5.383], [-6.296, 3.634, 5.374], [-4.719, 6.354, 5.389], [-3.143, 3.639, 5.396], [-1.567, 0.914, 5.404], [-6.312, 3.628, 7.316], [-7.852, 6.35, 7.328], [-4.726, 6.349, 7.341], [-3.144, 3.65, 7.357], [-1.564, 0.902, 7.355], [-3.148, 5.477, 8.066], [-4.737, 2.731, 7.964], [-1.562, 2.726, 7.99], [-6.292, 5.426, 8.029], [-7.86, 8.149, 8.042], [-4.74, 2.797, 9.819], [-1.561, 2.773, 9.86], [-7.814, 8.097, 9.934], [-6.323, 5.405, 9.913], [-3.156, 3.538, 10.418], [-4.953, 6.523, 10.558], [-1.324, 1.035, 10.6], [-7.85, 6.277, 10.575], [-6.307, 3.591, 10.595], [-3.144, 5.54, 10.244], [-0.204, 1.938, 12.308], [-5.832, 7.492, 12.364], [-2.996, 2.3, 13.148], [-0.598, 4.67, 13.298], [-5.478, 4.846, 13.343], [-6.957, 6.152, 14.896], [-1.719, 0.751, 14.876], [-4.335, 3.419, 14.959], [-6.965, 3.422, 15.618], [-1.699, 3.426, 15.653], [-4.347, 6.18, 15.656], [-6.955, 6.16, 17.731], [-4.336, 3.438, 17.757], [-1.72, 6.162, 17.716], [-6.962, 3.44, 18.48], [-4.338, 6.164, 18.495], [-1.712, 3.439, 18.491], [-5.65, 4.803, 20.112], [-3.024, 2.076, 20.112], [-0.404, 4.804, 20.108], [-0.405, 2.079, 20.861], [-5.646, 7.528, 20.863], [-3.027, 4.801, 20.865], [-5.646, 4.808, 22.956], [-3.026, 2.082, 22.955], [-0.404, 4.805, 22.952], [-0.404, 2.082, 23.699], [-5.642, 7.53, 23.707], [-3.028, 4.81, 23.708], [-6.954, 3.445, 25.32], [-4.333, 6.169, 25.35], [-1.719, 3.443, 25.317], [-6.958, 6.172, 26.067], [-4.336, 3.446, 26.102], [-1.711, 6.167, 26.076], [-1.713, 3.45, 28.146], [-6.947, 3.454, 28.154], [-4.328, 6.168, 28.232], [-1.672, 6.204, 28.889], [-6.99, 6.161, 28.866], [-4.331, 3.443, 28.936]]}, "structure_relaxed_in_r2scan": {"lattice_angstrom": [[0.0, 5.448, 0.0], [-7.864, 2.724, 0.0], [-0.304, 1.583, 43.68]], "species": ["Ga", "Ga", "Ga", "Zr", "Zr", "Zr", "N", "N", "Zr", "N", "Zr", "Zr", "N", "Ga", "Ga", "N", "N", "N", "Ga", "N", "N", "Ga", "Ga", "Al", "Al", "Al", "Al", "Al", "N", "N", "N", "N", "N", "Ga", "Ga", "Ga", "Ga", "Ga", "N", "N", "N", "N", "N", "Al", "Al", "Al", "Al", "Al", "N", "N", "N", "N", "N", "Ga", "Ga", "Ga", "Ga", "Ga", "N", "N", "N", "N", "N", "Al", "Al", "Al", "Al", "Al", "N", "N", "N", "N", "N", "Ga", "Ga", "Ga", "Ga", "Ga", "N", "N", "N", "N", "N", "Al", "Al", "Al", "Al", "N", "N", "N", "N", "N", "Zr", "Zr", "Zr", "Ga", "Ga", "Ga", "Ga", "Ga", "Ga", "Zr", "Zr", "Zr", "Zr", "Zr", "Zr", "Ga", "Ga", "Ga", "Ga", "Ga", "Ga", "Zr", "Zr", "Zr", "Zr", "Zr", "Zr", "Ga", "Ga", "Ga", "Ga", "Ga", "Ga", "Zr", "Zr", "Zr", "Zr", "Zr", "Zr", "Ga", "Ga", "Ga"], "cartesian_positions_angstrom": [[-2.655, 3.029, -13.463], [-5.528, 5.87, -13.442], [-8.029, 3.129, -13.254], [-0.156, 3.139, -12.508], [-2.963, 5.666, -12.42], [-5.237, 3.193, -12.244], [-3.958, 4.456, -11.051], [-4.089, 1.698, -11.373], [-0.19, 0.226, -10.495], [-0.05, 3.548, -10.241], [-2.563, 2.849, -10.48], [-5.558, 5.693, -10.424], [-6.231, 3.666, -9.975], [-8.014, 6.256, -8.104], [-6.249, 3.622, -8.018], [-6.37, 5.462, -7.361], [-0.019, 5.392, -7.385], [-1.818, 1.06, -9.689], [-1.591, 1.107, -7.799], [-3.143, 5.574, -7.164], [-4.68, 2.835, -7.224], [-3.178, 3.853, -8.042], [-4.671, 6.494, -7.975], [-6.306, 5.449, -5.449], [-4.719, 2.742, -5.369], [-3.161, 5.464, -5.332], [-1.551, 2.704, -5.328], [0.011, -0.016, -5.452], [-7.864, 6.36, -4.828], [-6.306, 3.639, -4.824], [-4.746, 6.362, -4.801], [-3.122, 3.627, -4.806], [-1.553, 0.896, -4.8], [-7.864, 6.356, -2.846], [-6.291, 3.632, -2.846], [-4.718, 6.356, -2.846], [-3.145, 3.632, -2.846], [-1.573, 0.908, -2.846], [-6.291, 5.448, -2.178], [-4.718, 2.724, -2.178], [-3.145, 5.448, -2.178], [-1.573, 2.724, -2.178], [0.0, 0.0, -2.178], [-6.291, 5.448, -0.286], [-4.718, 2.724, -0.286], [-3.145, 5.448, -0.286], [-1.573, 2.724, -0.286], [0.0, 0.0, -0.286], [-7.864, 6.356, 0.286], [-6.291, 3.632, 0.286], [-4.718, 6.356, 0.286], [-3.145, 3.632, 0.286], [-1.573, 0.908, 0.286], [-7.864, 6.356, 2.252], [-6.291, 3.632, 2.252], [-4.718, 6.356, 2.252], [-3.145, 3.632, 2.252], [-1.573, 0.908, 2.252], [-6.291, 5.448, 2.919], [-4.718, 2.724, 2.919], [-3.145, 5.448, 2.919], [-1.573, 2.724, 2.919], [0.0, 0.0, 2.919], [-6.282, 5.447, 4.807], [-4.714, 2.717, 4.823], [-3.14, 5.448, 4.814], [-1.579, 2.726, 4.824], [-0.008, -0.001, 4.808], [-7.854, 6.352, 5.362], [-6.297, 3.629, 5.359], [-4.711, 6.345, 5.397], [-3.15, 3.644, 5.395], [-1.574, 0.908, 5.398], [-6.312, 3.619, 7.307], [-7.844, 6.34, 7.312], [-4.706, 6.343, 7.373], [-3.14, 3.679, 7.376], [-1.58, 0.894, 7.376], [-3.145, 5.484, 8.121], [-4.731, 2.739, 7.939], [-1.558, 2.733, 7.954], [-6.292, 5.413, 7.997], [-7.856, 8.136, 8.0], [-4.738, 2.783, 9.799], [-1.555, 2.77, 9.822], [-7.797, 8.089, 9.896], [-6.344, 5.382, 9.892], [-3.15, 3.521, 10.374], [-4.976, 6.504, 10.491], [-1.305, 1.028, 10.502], [-7.853, 6.284, 10.54], [-6.298, 3.576, 10.548], [-3.146, 5.526, 10.395], [-0.293, 1.89, 12.294], [-5.887, 7.406, 12.315], [-3.054, 1.952, 13.21], [-0.653, 4.598, 13.301], [-5.571, 4.748, 13.317], [-7.011, 6.055, 14.864], [-1.759, 0.592, 14.93], [-4.39, 3.293, 14.862], [-7.01, 3.327, 15.584], [-1.76, 3.265, 15.599], [-4.404, 6.072, 15.63], [-7.026, 6.04, 17.696], [-4.402, 3.33, 17.679], [-1.781, 6.036, 17.708], [-7.02, 3.315, 18.424], [-4.406, 6.051, 18.438], [-1.782, 3.314, 18.431], [-5.708, 4.673, 20.039], [-3.091, 1.957, 20.046], [-0.467, 4.679, 20.04], [-0.467, 1.957, 20.758], [-5.709, 7.396, 20.764], [-3.089, 4.68, 20.765], [-5.708, 4.668, 22.879], [-3.093, 1.961, 22.881], [-0.466, 4.675, 22.878], [-0.469, 1.95, 23.579], [-5.711, 7.388, 23.59], [-3.089, 4.691, 23.589], [-7.019, 3.312, 25.195], [-4.398, 6.038, 25.236], [-1.782, 3.318, 25.191], [-7.024, 6.035, 25.918], [-4.401, 3.315, 25.927], [-1.775, 6.042, 25.923], [-1.781, 3.315, 28.006], [-7.012, 3.317, 28.015], [-4.397, 6.034, 28.102], [-1.732, 6.076, 28.72], [-7.056, 6.014, 28.714], [-4.401, 3.308, 28.734]]}}], "notes_on_the_results": {"notes": ["in cell 1 one or more of the contact's atoms have at least four N neighbours, as in their nitride, which the mixed layer's thickness can miss; the barrier is that of this reacted interface", "the search could add or remove atoms at the chemical potentials given, as if from a reservoir, and the interface energy includes what that gained; had the two crystals been their only source, with pure elements left over or the alloy's proportions shifted, the same cells would give 1.74 J/m², or less if those elements reacted in turn"]}, "run_times": ["structure search with the learned potential PET-MAD (134 atoms): 600 s on 16 vCPUs (AMD EPYC).", "r²SCAN relaxation in our DFT code (134 atoms): 560 s on 16 vCPUs (Intel Xeon).", "r²SCAN single point in our DFT code (134 atoms): 896 s on 16 vCPUs (Intel Xeon)."]}